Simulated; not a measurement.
{"formula": "Ba4CaTi5O15", "space_group": "P4/mmm", "property": "refractive index and optical absorption", "method": {"name": "r²SCAN by independent particles, moved to HSE06's gap, without excitons, local fields, phonons or spin–orbit coupling", "program": "dft", "known_error": "In our tests on 54 crystals with direct gaps over 1.2 eV, it missed the refractive index measured below the gap by 3% on average, while Abbe numbers were about a quarter too high, and absorption near the edge was often only half the measured."}, "notes": ["The onsets share the error of HSE06's gap. In our tests on 25 oxides of early transition metals to which it gave 2 to 4 eV, HSE06 missed the measured gap, mostly an edge of absorption, by 0.4 eV on average, and was usually too wide.", "The remaining notes are on the crystal's structure and ground state.", "The gap in r²SCAN is typically 20 to 30% too narrow, by our tests."], "structure": {"cell": {"a": 3.967, "c": 19.827}, "sites": [["Ba", "2g", 0, 0, 0.196], ["Ba", "2g", 0, 0, 0.3988], ["Ca", "1a", 0, 0, 0], ["Ti", "1d", 0.5, 0.5, 0.5], ["Ti", "2h", 0.5, 0.5, 0.095], ["Ti", "2h", 0.5, 0.5, 0.2975], ["O", "1c", 0.5, 0.5, 0], ["O", "2e", 0, 0.5, 0.5], ["O", "2h", 0.5, 0.5, 0.1966], ["O", "2h", 0.5, 0.5, 0.3988], ["O", "4i", 0, 0.5, 0.0925], ["O", "4i", 0, 0.5, 0.2974]], "relaxed_in": "r²SCAN", "starting_structure": "a calculated one from the Materials Project"}, "values": {"refractive_index_at_long_wavelengths": 2.29, "electronic_permittivity": 5.26, "refractive_index_at_589_nm": 2.39, "refractive_index_at_589_nm_by_polarisation": {"across c": 2.39, "along c": 2.4}, "birefringence_at_long_wavelengths": 0.004, "birefringence_at_589_nm": 0.005, "abbe_number": 16, "onset_of_direct_absorption_at_1_per_μm_eV": 3.41, "onset_above_band_gap_eV": 0.21, "onset_of_direct_absorption_at_10_per_μm_eV": 3.85, "direct_absorption_at_589_nm_per_μm": 0, "efficiency_of_an_ideal_solar_cell_0.5_μm_thick_by_direct_absorption_percent": 1.5}, "ground_state": {"method": "r²SCAN", "program": "dft", "energy_above_hull_meV_per_atom": 22, "magnetic_order": "none"}, "notes_on_the_results": {"notes": ["Every transition is moved up by 1.03 eV, which makes the least direct gap 3.39 eV, as in HSE06. The band gap in HSE06 is 3.20 eV, and without phonons nothing is absorbed between the two.", "The transition across r²SCAN's least direct gap, at Γ, is weak: its Kane energy 2|p|²/m is 0.81 eV, as a mean over polarisations (0.80 across c and 0.83 along c). Several states lie at each end, and the Kane energy is summed over those at one end. The first transition at that point whose mean Kane energy is 1 eV or more lies 0.27 eV higher.", "Up to 10 eV, the mean ε₂, smoothed, has peaks of 8.7 at 5.7 eV and 4.4 at 8.3 eV.", "Sunlight (AM1.5G) offers 1.1 mA/cm² above the band gap of 3.20 eV, of which a film 500 nm thick on a mirror, with no reflection at its front, absorbs 0.6 by direct transitions. With only the radiative loss of a perfect absorber with that gap, a film's efficiency would be 1.5%."]}, "run_times": {"this_property": ["HSE06 single point with band energies (25 atoms, 36 k-points, bands at 3 k-points): 33 s on 16 vCPUs (AMD EPYC).", "r²SCAN single point with independent-particle optics, 2 runs (25 atoms, 50 k-points): 42 s (1 k-point for the optics, 85 empty bands) and 9.6 min (120 empty bands) on 4 vCPUs (AMD EPYC).", "Together these used 50 vCPU-minutes."]}}